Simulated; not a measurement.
{"formula": "U2H2Br3Cl", "space_group": "P3m1", "property": "Bader charges", "method": {"name": "r²SCAN+rVV10, with Bader's analysis of the density", "program": "our DFT code", "known_error": "In our tests on over 100 crystals, our DFT code's and VASP's mean charges of an element differed by 0.01 e in the median, and by about 0.3 e at most, in perchlorates, where our DFT code's match a calculation with all the electrons."}, "notes": ["Sites are numbered by element in the order of the structure's list, and are given only where an element's atoms differ by 0.05 e or more.", "A Bader charge is not an oxidation state: in a salt it's usually smaller, and in an alloy it also counts how the atoms share the space.", "Our own script averages the atoms' charges, and gives any maximum of the density on a bond between two like atoms of a non-metal or metalloid to those atoms.", "The values leave out spin–orbit coupling.", "The remaining notes are on the crystal's structure and ground state.", "A partly filled 5f shell has several states in r²SCAN, and a calculation can end in one that is up to 0.1 eV per atom above the lowest, with another gap and another ranking of the magnetic orders.", "The ground state's moments on uranium are the spins alone, without the orbital moments that spin–orbit coupling brings. The real moments on uranium, and their order, may be quite different, or they may vanish.", "r²SCAN puts the filled 5f levels of uranium too high and the empty ones too low, so the real gap may be much wider than r²SCAN's, as it was by 1.5 to 2 eV in our tests of three dioxides.", "With spin–orbit coupling a gap in r²SCAN+rVV10 is usually too narrow, so it needn't be nearer the real one than the gap without.", "r²SCAN+rVV10 can choose the wrong magnetic order, or give one to a crystal that really has none."], "caution": "The crystal's structure or ground state is in some doubt; see the notes after the results.", "structure": {"cell": {"a": 3.958, "c": 13.748}, "sites": [["U", "1a", 0, 0, 0], ["U", "1a", 0, 0, 0.4882], ["H", "1b", "1/3", "2/3", 0.4897], ["H", "1c", "2/3", "1/3", 1.0001], ["Br", "1b", "1/3", "2/3", 0.1432], ["Br", "1b", "1/3", "2/3", 0.8569], ["Br", "1c", "2/3", "1/3", 0.6317], ["Cl", "1c", "2/3", "1/3", 0.3599]], "relaxed_in": "r²SCAN+rVV10", "starting_structure": "a calculated one from the Open Quantum Materials Database"}, "values": {"mean_charges_e": {"U": 1.93, "H": -0.6, "Br": -0.65, "Cl": -0.71}, "charges_of_unlike_sites_e": {"U1": 1.9, "U2": 1.95}, "mean_basin_volumes_Å3": {"U": 20.3, "H": 7.3, "Br": 33.9, "Cl": 29.5}}, "ground_state": {"method": "r²SCAN+rVV10", "program": "our DFT code", "energy_above_hull_meV_per_atom": 4, "magnetic_order": "ferrimagnetic", "kind_of_order_is_decided_in_this_method": false}, "notes_on_the_results": {"notes": ["The remaining notes are on the crystal's structure and ground state.", "The magnetic order is undecided, since the order that was lowest in rougher runs has no final run on this structure. Its opposed U moments are equal, as in an antiferromagnet, and it counts as ferrimagnetic only because the cell that was calculated lacks the symmetry that relates their sites in the structure that is given.", "The pattern of the opposed spins is in doubt, since the order that was lowest in rougher runs seems to lack a change of structure by which the ground state gained. In rougher runs, whose k-points may differ, another magnetic order lies only 0.7 meV per U below the one that is given, and has a gap in r²SCAN+rVV10 that is about 0.4 eV narrower.", "In its magnetic order, a distortion shifts atoms by up to 0.03 Å, which is averaged out in the structure that is given."]}, "run_times": {"this_property": ["Our DFT code, r²SCAN+rVV10 single point with Bader charges (32 atoms, 72 k-points, spin-polarised): 32 min on 16 vCPUs (AMD EPYC)."]}}